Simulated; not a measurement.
{"formula": "MgCdGe2O6", "space_group": "C2/c", "property": "band gap", "method": {"name": "HSE06, without phonons or spin–orbit coupling, but for the values that name the coupling", "program": "dft", "known_error": "In our tests on 31 oxides and halides of Zn, Cd, Ga, In, Ge, Sn or Sb, HSE06's gap was nearly always narrower than the measured one, by 0.55 eV on average."}, "notes": ["Coordinates of k are in the reciprocal axes of the conventional cell."], "structure": {"cell": {"a": 9.816, "b": 9.466, "c": 5.238, "beta": 99.63}, "sites": [["Mg", "4e", 0, 0.2242, 0.25], ["Cd", "4e", 0, 0.5948, 0.25], ["Ge", "8f", 0.1966, 0.091, 0.7817], ["O", "8f", 0.1125, 0.225, 0.6035], ["O", "8f", 0.1238, 0.3963, 0.1577], ["O", "8f", 0.1446, 0.068, 0.0956]], "relaxed_in": "r²SCAN", "starting_structure": "a calculated one from the Alexandria database"}, "values": {"band_gap_eV": 3.73, "gap_type": "indirect", "valence_top_at": "zone-boundary point k = (1, 0, 0)", "conduction_bottom_at": "Γ", "least_direct_gap_eV": 3.92, "least_direct_gap_at": "Γ", "band_gap_with_spin_orbit_eV": 3.73}, "ground_state": {"method": "r²SCAN", "program": "dft", "energy_above_hull_meV_per_atom": 30, "band_gap_eV": 2.63, "magnetic_order": "none"}, "notes_on_the_results": {"notes": ["Spin–orbit coupling doesn't change the gap in r²SCAN on this structure, and so is taken not to change HSE06's."]}, "run_times": {"this_property": ["HSE06 single point with band energies (20 atoms, 48 k-points, bands at 3 k-points): 58 s on 16 vCPUs (Intel Xeon).", "r²SCAN+SOC single point with band energies (20 atoms, 40 k-points, with a search for the band edges over many further k-points): 19 s on 16 vCPUs (Intel Xeon).", "Together these used 21 vCPU-minutes.", "Of these, the runs added for a study of the band edges with spin–orbit coupling (methods run: r²SCAN+SOC) used 5.1 vCPU-minutes.", "A calculation may also rest on runs that weren't added for it."]}}